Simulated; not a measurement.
{"formula": "Rb2CdP2Se6", "space_group": "P2_1/c", "property": "band gap", "method": {"name": "HSE06, without phonons or spin–orbit coupling, but for the values that name the coupling", "program": "dft", "known_error": "In our tests on 150 semiconductors to which it gave 1 to 4 eV, HSE06 missed the measured gap by 0.3 eV on average, and was up to about 1 eV too narrow in ionic ones."}, "notes": ["HSE06's band edges were sought on its k-mesh, at points where the ground state's bands lie at or near their edges, and where its own levels pointed to a narrower gap. So a place that symmetry doesn't fix is usually taken from those bands, and is only rough.", "Coordinates of k are in the reciprocal axes of the conventional cell."], "structure": {"cell": {"a": 6.638, "b": 12.644, "c": 9.325, "beta": 125.24}, "sites": [["Rb", "4e", 0.2758, 0.1816, 0.5171], ["Cd", "2a", 0, 0, 0], ["P", "4e", 0.351, 0.5409, 0.3732], ["Se", "4e", 0.0446, 0.0713, 0.7331], ["Se", "4e", 0.2423, 0.6801, 0.4522], ["Se", "4e", 0.4707, 0.0729, 0.2587]], "relaxed_in": "r²SCAN+rVV10", "starting_structure": "a calculated one from the Materials Project"}, "values": {"band_gap_eV": 2.84, "gap_type": "indirect", "valence_top_at": "Γ", "conduction_bottom_at": "near k = (0.19, 0, −0.6)", "least_direct_gap_eV": 2.96, "least_direct_gap_at": "near k = (0.29, 0, −0.57)", "band_gap_with_spin_orbit_eV": 2.82}, "measured": ["Measured: band gap 2.58 eV (monoclinic).", "Measured: optical gap 2.66 eV (monoclinic, single crystal, single-crystal transmission)."], "ground_state": {"method": "r²SCAN+rVV10", "program": "dft", "energy_above_hull_meV_per_atom": 0, "band_gap_eV": 2.24, "magnetic_order": "none"}, "notes_on_the_results": {"notes": ["The gap with spin–orbit coupling is HSE06's, less the 0.02 eV that the coupling takes from the gap in r²SCAN on this structure."]}, "run_times": {"this_property": ["HSE06 single point with band energies (22 atoms, 18 k-points, bands at 8 k-points): 40 s on 32 vCPUs (AMD EPYC).", "r²SCAN single point (22 atoms, 18 k-points): 28 s on 4 vCPUs (AMD EPYC).", "r²SCAN single point (22 atoms, 60 k-points): 17 s on 16 vCPUs (AMD EPYC).", "r²SCAN single point with band energies, 2 runs (22 atoms, 18 k-points): 14 s (bands at 25 k-points) and 18 s (bands at 58 k-points) on 16 vCPUs (AMD EPYC).", "r²SCAN+SOC single point with band energies (22 atoms, 18 k-points, with a search for the band edges over many further k-points): 38 s on 16 vCPUs (AMD EPYC).", "Together these used 46 vCPU-minutes.", "Of these, the runs added for a study of the band edges with spin–orbit coupling (methods run: r²SCAN, r²SCAN+SOC) used 25 vCPU-minutes.", "A calculation may also rest on runs that weren't added for it."]}}